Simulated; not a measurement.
{"formula": "Ba2CeInS5", "space_group": "Cmc2_1", "property": "band gap", "method": {"name": "HSE06, without phonons or spin–orbit coupling", "program": "dft", "known_error": "We have no test on such magnets, and in our tests on 44 magnetic insulators of 3d metals HSE06 missed the measured gap by 0.7 eV on average."}, "notes": ["Whether the gap is direct is judged in the zone of the magnetic cell, which is twice as large as the crystal's primitive cell and folds its bands.", "HSE06 with spin–orbit coupling isn't set up here for magnets.", "Spin–orbit coupling, which is left out, splits a partly filled f shell, and may change this gap markedly.", "The remaining notes are on the crystal's structure and ground state.", "r²SCAN leaves the 4f electron of trivalent Ce at the Fermi level, which can make an insulator a metal. A partly filled 4f shell has several states in r²SCAN, and a calculation can end in one that is up to 0.1 eV per atom above the lowest.", "r²SCAN+rVV10 can choose the wrong magnetic order, or give one to a crystal that really has none."], "caution": "The crystal's structure or ground state is in some doubt; see the notes after the results.", "values": {"band_gap_eV": 2.28, "gap_type": "direct", "least_direct_gap_eV": 2.28, "band_gap_with_spin_orbit_eV": null}, "structure": {"cell": {"a": 4.213, "b": 18.107, "c": 12.894}, "sites": [["Ba", "4a", 0, 0.1128, 0], ["Ba", "4a", 0, 0.1319, 0.3695], ["Ce", "4a", 0, 0.2113, 0.6659], ["In", "4a", 0, 0.4549, 0.2417], ["S", "4a", 0, 0.0467, 0.6355], ["S", "4a", 0, 0.2888, 0.0213], ["S", "4a", 0, 0.3194, 0.3141], ["S", "4a", 0, 0.3627, 0.6823], ["S", "4a", 0, 0.4934, 0.9138]], "relaxed_in": "r²SCAN+rVV10", "starting_structure": "a calculated one from the Alexandria database"}, "ground_state": {"method": "r²SCAN+rVV10", "program": "dft", "energy_above_hull_meV_per_atom": 7, "band_gap_eV": 0.16, "magnetic_order": "antiferromagnetic", "kind_of_order_is_decided_in_this_method": false}, "notes_on_the_results": {"notes": ["The remaining notes are on the crystal's structure and ground state.", "Started from a learned potential's guess instead, DFT relaxes the crystal into another form, with space group Cmc2_1 and 27.24 Å³ per atom, which is 3 meV per atom lower.", "The magnetic order is undecided, since the lowest states are too close to rank with confidence."]}, "run_times": {"this_property": ["HSE06 single point with band energies (36 atoms, 6 k-points, bands at 6 k-points, spin-polarised): 20 min on 32 vCPUs (Intel Xeon)."]}}